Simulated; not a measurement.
{"defect": "one of the stack's own As–As bonds", "passivant": "Cl", "place": "1.2 Å into the In₀.₅Ga₀.₅As from interface 1, the upper As-terminated (001) face of In₀.₅Ga₀.₅As under Al₂O₃", "stack": "Al₂O₃ on As-terminated In₀.₅Ga₀.₅As(001)", "series": ["the passivants of one bond (at As100–As103, one of the stack's own As–As bonds) in a stack of Al₂O₃ on As-terminated In₀.₅Ga₀.₅As(001), by the passivant"], "model": "The clean cell has 247 atoms and is 11.8 × 11.7 Å in the plane. It repeats 20 Å of In₀.₅Ga₀.₅As and 12 Å of amorphous Al₂O₃, with no vacuum. The cell is a periodic stack of 20 Å of In₀.₅Ga₀.₅As(001), at its own r²SCAN lattice in the plane, and 12 Å of amorphous Al₂O₃, of about 3.2 g/cm³. The alloy is ordered, with In and Ga in alternate planes that are normal to the interface. The channel's two faces have 13 As–Al and 4 As–H bonds, and 4 As–As between their own atoms. The film has just enough oxygen to close every shell. The learned potentials NEP89 and PET-MAD melted the film and cooled it over about 110 ps, with restraints that kept the faces' chosen bonds, the layers and a small dipole, and kept it from crystallising. It was chosen from several such quenches for a clean gap and a weak field in the channel, in r²SCAN. r²SCAN made and undid 12 defects in it, to let it settle, and relaxed its atoms and its period. A real interface has many local structures, and this is only one model. Its faces' As was allowed to bond to the film's metal but not to O, which sets a large dipole. Seven As atoms there are threefold. In HSE06 the film's bands, and probably its defects' levels with them, lie 1.7 eV lower against the channel than on a cation-terminated (001) face, and the barrier for electrons is 1.1 eV in place of 2.8. Measured barriers are nearer the latter.", "method": "Plane-wave PAW DFT in our DFT code, with waves that fade out about a cutoff of 510 eV and end at 561, the one k-point (¼, ¼, ¼) and 0.01 eV of Gaussian smearing. The meta-GGA r²SCAN and the screened hybrid HSE06 each relaxed all the atoms, at a fixed lattice. The learned potential PET-MAD, which knows no charge, relaxed 44 starts of the bare defect and 48 with the passivant, and proposed their forms. Rough neutral single points, and then the relaxed states' orbitals, suggested which charges could be stable with the Fermi level between about -1.6 and 1.4 eV on HSE06's scale below. No charge past ±4 was tried, nor past ±2 in a cell that differs from the clean one only by an O atom or an added H. r²SCAN relaxed the likeliest forms, and any that were built by rule, with the charge +2, +1 or 0 when bare and +2, +1, 0 or −1 with the passivant. In each charge that the bare defect or the passivated one held, it also relaxed any new form among the lowest two that another learned potential found from those forms and 32 or more distortions. For the bare and the passivated defect that search had two rounds, whose starts and forms are counted together, repeats included. The second had more and other distortions, and handed up to twice as many forms to r²SCAN. HSE06 relaxed the lowest of them, and further starts. Each charge's lowest state was then solved again with a free spin and a search for lower electronic states. A charge counts only if it stays at the defect, and its periodic images are removed by this study's own solution of Komsa and Pasquarello's model for layered dielectrics. The single points are only of the charges that HSE06 holds. So small a cell can't show a shallow level. A layer's band edges are calculated apart, in the same functional on a k-mesh, and lined up by the potential at its inner atoms. They are the bulk material's, and lack a thin layer's confinement, though a monolayer's are those of the lone sheet. A crystal's have r²SCAN's shift from spin–orbit coupling, which nothing else has, and a glass's lie in the tails of its bands. No energy has vibrations or temperature.", "known_errors": "Against 10 measured activation energies of H₂'s reaction with dangling bonds and of the H's loss, with zero-point terms, HSE06 was 0.35 eV off on average (16% of their size). That missed our marks, but beat predicting no change between like cases. The others' mean misses were: HISS 0.36 eV (17%), r²SCAN 0.39 eV (18%). At the Si and Ge of a channel, its barriers counted from H₂ in the gas were on average 0.33 eV too low (21%), and its energies to free an H atom 0.48 eV too high (18%). Some of the measured barriers count from H₂ dissolved in the oxide, which could move that first error by 0.1 eV (6%) either way. Those are all in Si, SiGe, SiC or SiO₂, and no other material's, passivant's or step's energy was checked. r²SCAN's anharmonic X–H stretches were on average 2.6% from 12 measured ones, some of them on free surfaces. That failed our check, as it did no better between like cases than predicting no change. Against 10 measured levels of dangling bonds at Si and SiC under SiO₂, HSE06 was 0.58 eV off on average (28% of the gap). That failed our check, as it did no better between like cases than predicting no change. On Si its +1/0 levels were on average 0.31 eV too low (28%), and its 0/−1 levels 0.13 eV too high (12%). On SiC those of a C adatom over a second-layer C, which may not be the measured centre, were 2.01 eV too high (62%). Against 46 measured levels of main-group defects in bulk crystals, placed in the middle of such stacks' channels, HSE06 gave a value for 43, and was 0.13 eV off on average (7% of the gap). That missed our marks, but beat predicting no change between like cases. Against 24 measured levels of transition metals placed likewise, HSE06 was 0.18 eV off on average (13% of the gap). That passed our check. Against 9 measured levels in insulators, which are less surely assigned, HSE06 gave a value for 7, and was 0.54 eV off on average (8% of the insulator's calculated gap), mostly too low. That missed our marks, but beat predicting no change between like cases. Against 36 measured valence offsets at insulators, HSE06 was 0.73 eV off on average (36% of their size), mostly too low. That missed our marks, but beat predicting no change between like cases. HSE06's isotropic hyperfine couplings were a median of 22% from 9 measured ones. That missed our marks, but beat predicting no change between like cases. This stack's HSE06 barrier for holes from In₀.₅Ga₀.₅As into amorphous Al₂O₃, as a mean over its interfaces, is 1.17 eV (44%) over one laboratory's measurement. This stack's HSE06 barrier for electrons from the valence edge of In₀.₅Ga₀.₅As into amorphous Al₂O₃, as a mean over its interfaces, is 1.76 eV (52%) under the median of 2 laboratories' measurements. A 4×4 k-mesh moved r²SCAN's formation energies of seven defects by up to 0.03 eV (about 1%) in a stack on Si that is 12 Å wide, and a Si vacancy's by 0.18 eV (about 5%) in one of 11 Å. The search for forms had one round unless the method says two, and it can miss a lower one, above all in a glass. After one round, a harder search put some charge over 0.1 eV lower in r²SCAN in 18 of 70 random defects, by 0.55 eV on average (19% of those formation energies) and up to 1.3. After two, a third round did so in 8 of 50 others, by 0.47 eV on average (23% of those formation energies) and up to 1.0. A state with fewer than two unpaired electrons had our DFT code's light search for lower electronic states, and its standard one lowered none of 180 such states. In 139 defects, VASP's r²SCAN levels on the same structures differed by 0.02 eV on average (0.8% of the first layer's HSE06 gap). In 73 cases drawn at random, a wider search from another seed found a passivated form over 0.1 eV lower in r²SCAN for 21, by up to 3.44 eV (74% of its binding energy). In 69 cases, VASP's r²SCAN binding energy on the same structures differed by 0.03 eV on average (0.5%).", "notes": ["In HSE06's charge 0 the passivant has left the defect's own atoms, and bonds to Al135.", "In HSE06's charge −1 the passivant has left the defect's own atoms, and bonds to Al135.", "At a level outside the gap of In₀.₅Ga₀.₅As, one of the two charges would in time give its carrier to those bands. It stays at the defect here, since this thin cell's gap is wider or its own atoms hold it.", "With the passivant: In HSE06 these atoms have left their sites in the clean stack, by up to 1.6 Å: in charge +2, +1, 0 and −1, As100. The energies and levels of such a charge include that rearrangement.", "With the passivant: In charge −1 the atoms ended in different forms in HSE06 and r²SCAN, so part of their difference is one of structure."], "conventions": "Edges, levels and orbitals count from each functional's own valence edge of In₀.₅Ga₀.₅As, where that layer comes nearest to the bare defect. A built-in field makes that edge vary with depth, which moves any energy that changes the charge. A binding energy is what it takes to remove the passivant, and a reaction energy is negative where passivation gives energy off. An energy at an edge or at mid-gap has the Fermi level there in In₀.₅Ga₀.₅As, and each defect in its lowest held charge. Atoms keep their numbers in the clean stack, added ones follow those, and z runs across the layers. Each near atom is at its periodic image nearest the defect, so a bond may cross the cell's edge. An IAO charge is an atom's charge in our DFT code's intrinsic atomic orbitals.", "band_edges_eV": {"HSE06": {"In₀.₅Ga₀.₅As": {"valence": 0.0, "conduction": 0.52}, "amorphous Al₂O₃": {"valence": -4.07, "conduction": 1.37}}, "HISS": {"In₀.₅Ga₀.₅As": {"valence": 0.0, "conduction": 0.84}, "amorphous Al₂O₃": {"valence": -4.67, "conduction": 1.84}}, "TASK": {"In₀.₅Ga₀.₅As": {"valence": 0.0, "conduction": 0.83}, "amorphous Al₂O₃": {"valence": -3.77, "conduction": 2.35}}, "r²SCAN": {"In₀.₅Ga₀.₅As": {"valence": 0.0, "conduction": 0.19}, "amorphous Al₂O₃": {"valence": -3.41, "conduction": 0.96}}, "G₀W₀ from HSE06, in the bulk crystal, on HSE06's scale, with no like correction to the defect's levels": {"known_error": "G₀W₀'s edges aren't shown to be better than the hybrids'. It has no vertex terms or vibrations, its gap of Si is 1.41 eV, or 26% over the 1.12 measured at room temperature, and a start from r²SCAN made seven crystals' gaps 6 to 15% narrower.", "In₀.₅Ga₀.₅As": {"valence": -0.53, "conduction": 0.14}}}, "binding_energy_eV": {"against a free Cl atom": {"with both in charge +2": {"HSE06": 2.36, "HISS": 2.49}, "with both in charge +1": {"HSE06": 2.43, "HISS": 2.4, "r²SCAN": 2.59}, "with both in charge 0": {"HSE06": 2.86, "HISS": 3.02, "r²SCAN": 3.13}, "at the valence edge": {"HSE06": 2.86, "HISS": 2.96, "r²SCAN": 3.17}, "at mid-gap": {"HSE06": 3.0, "HISS": 3.17, "r²SCAN": 3.26}, "at the conduction edge": {"HSE06": 3.26, "HISS": 3.58, "r²SCAN": 3.36}}}, "reaction_energy_at_mid-gap_eV": {"exchanging atoms with Cl₂ molecules": {"HSE06": -1.69, "HISS": -1.96, "r²SCAN": -1.97}, "from HCl, giving off 1/2 H₂": {"HSE06": -0.71, "HISS": -0.94, "r²SCAN": -1.0}}, "effect on the gap of In₀.₅Ga₀.₅As": {"bare, it is neutral across the gap; with the passivant, it has a deep level in the gap": ["HSE06", "TASK"], "bare, it has a deep level in the gap; with the passivant, it has a deep level in the gap": ["HISS"], "bare, it is neutral across the gap; with the passivant, it has the charge −1 across the gap, as a fixed charge or an ionised acceptor": ["r²SCAN"]}, "lowest_held_charges_as_the_Fermi_level_rises_through_that_gap": {"bare": {"HSE06": ["0"], "HISS": ["+1", "0"], "TASK": ["0"], "r²SCAN": ["0"]}, "passivated": {"HSE06": ["0", "−1"], "HISS": ["0", "−1"], "TASK": ["0", "−1"], "r²SCAN": ["−1"]}}, "charge_transition_levels_eV": {"bare": {"+2/+1": {"HSE06": -0.19, "HISS": -0.19, "TASK": -0.32}, "+1/0": {"HSE06": -0.18, "HISS": 0.07, "TASK": -0.2, "r²SCAN": -0.34}}, "passivated": {"+2/+1, which are never the lowest together in HSE06": {"HSE06": -0.26, "HISS": -0.1, "TASK": -0.43}, "+2/0": {"HSE06": -0.43, "HISS": -0.33, "TASK": -0.69}, "+1/0, which are never the lowest together in HSE06": {"HSE06": -0.61, "HISS": -0.56, "TASK": -0.95, "r²SCAN": -0.88}, "0/−1": {"HSE06": 0.12, "HISS": 0.28, "TASK": 0.04, "r²SCAN": -0.04}}}, "agreement_of_the_functionals": {"spread_of_the_binding_energy_at_mid-gap": "0.26 eV, or 9% of HSE06's binding energy", "all_give_the_reaction_with_the_elements_one_sign": true}, "bare_at_mid-gap_in_HSE06": [{"charge": "0", "net_spin_moment_mu_B": 0, "atoms": [{"atom": "As100", "bonds_angstrom": {"As103": 2.523, "Ga92": 2.531, "In93": 2.626}, "bond_angles_degrees": [96.9, 97.4, 105.5], "iao_charge": -0.14, "iao_charge_in_the_clean_stack": -0.14}, {"atom": "As103", "bonds_angstrom": {"Al171": 2.424, "As100": 2.523, "Ga96": 2.638, "In95": 2.66}, "bond_angles_degrees": [90.1, 107.3, 110.3, 111.0, 115.7, 119.7], "iao_charge": -0.18, "iao_charge_in_the_clean_stack": -0.18}], "distances_across_the_defect_angstrom": {"As100–As103": 2.52}, "largest_move_of_a_host_atom_angstrom": {"within 5 Å": 0.0, "beyond": 0.01}, "included_correction_for_periodic_images_eV": 0.0}], "passivated_in_HSE06": [{"charge": "+2", "net_spin_moment_mu_B": 1, "atoms": [{"atom": "Cl248", "bonds_angstrom": {"As100": 2.27}, "iao_charge": -0.19}, {"atom": "As100", "bonds_angstrom": {"Cl248": 2.27, "As97": 2.457, "Ga92": 2.523, "In93": 2.708}, "bond_angles_degrees": [96.0, 106.0, 108.2, 110.2, 116.2, 119.0], "iao_charge": 0.31, "iao_charge_in_the_clean_stack": -0.14}, {"atom": "As103", "bonds_angstrom": {"Al171": 2.461, "Ga96": 2.47, "In95": 2.639}, "bond_angles_degrees": [114.7, 118.6, 122.6], "iao_charge": -0.14, "iao_charge_in_the_clean_stack": -0.18}, {"atom": "Al184", "bonds_angstrom": {"O215": 1.719, "O187": 1.746, "O172": 1.777, "O221": 1.807}, "bond_angles_degrees": [90.2, 92.1, 96.7, 112.1, 126.7, 131.5], "iao_charge": 1.38, "iao_charge_in_the_clean_stack": 1.35}, {"atom": "O214", "bonds_angstrom": {"Al179": 1.791, "Al135": 1.854, "Al113": 1.856}, "bond_angles_degrees": [102.5, 116.0, 128.5], "iao_charge": -0.9, "iao_charge_in_the_clean_stack": -0.86}], "distances_across_the_defect_angstrom": {"As100–As103": 4.52}, "new_bonds_angstrom": {"As97–As100": 2.46, "As100–Cl248": 2.27, "O219–Al236": 2.25}, "broken_bonds_angstrom": {"As100–As103": 4.52, "Al184–O214": 2.74}, "largest_move_of_a_host_atom_angstrom": {"within 5 Å": 1.63, "beyond": 0.3}, "hirshfeld_spins": {"As103": 0.68}, "hyperfine_couplings_MHz": [{"atom": "As103", "isotope": "As-75", "isotropic": 92.6, "principal_values": [-139.8, -135.1, 552.7]}, {"atom": "As87", "isotope": "As-75", "isotropic": 75.0, "principal_values": [61.7, 63.3, 100.2]}, {"atom": "In95", "isotope": "In-115", "isotropic": -91.8, "principal_values": [-94.1, -92.1, -89.1]}, {"atom": "Ga78", "isotope": "Ga-69", "isotropic": 36.0, "principal_values": [28.4, 28.8, 50.9]}], "localised_orbitals": [{"eV": 0.23, "spin": "down", "filling": 0.0, "share_on_the_near_atoms": 0.77, "largest_shares": {"As103": 0.56}}, {"eV": 0.88, "spin": "up", "filling": 0.0, "share_on_the_near_atoms": 0.58, "largest_shares": {"As100": 0.22, "Cl248": 0.11, "As97": 0.09, "In93": 0.05}}, {"eV": 0.89, "spin": "down", "filling": 0.0, "share_on_the_near_atoms": 0.6, "largest_shares": {"As100": 0.22, "Cl248": 0.11, "As97": 0.08, "In93": 0.04}}], "included_correction_for_periodic_images_eV": 0.16}, {"charge": "+1", "net_spin_moment_mu_B": 0, "atoms": [{"atom": "Cl248", "bonds_angstrom": {"As100": 2.252}, "iao_charge": -0.19}, {"atom": "As100", "bonds_angstrom": {"Cl248": 2.252, "As97": 2.467, "Ga92": 2.525, "In93": 2.7}, "bond_angles_degrees": [97.4, 104.5, 106.6, 111.4, 115.9, 119.4], "iao_charge": 0.32, "iao_charge_in_the_clean_stack": -0.14}, {"atom": "As103", "bonds_angstrom": {"Al171": 2.424, "Ga96": 2.46, "In95": 2.605}, "bond_angles_degrees": [106.9, 108.5, 110.5], "iao_charge": -0.39, "iao_charge_in_the_clean_stack": -0.18}, {"atom": "Al184", "bonds_angstrom": {"O215": 1.721, "O187": 1.748, "O172": 1.777, "O221": 1.821}, "bond_angles_degrees": [90.1, 91.1, 96.3, 110.3, 127.6, 132.2], "iao_charge": 1.38, "iao_charge_in_the_clean_stack": 1.35}, {"atom": "O214", "bonds_angstrom": {"Al179": 1.798, "Al113": 1.861, "Al135": 1.865}, "bond_angles_degrees": [100.9, 116.6, 127.6], "iao_charge": -0.89, "iao_charge_in_the_clean_stack": -0.86}], "distances_across_the_defect_angstrom": {"As100–As103": 3.92}, "new_bonds_angstrom": {"As97–As100": 2.47, "As100–Cl248": 2.25}, "broken_bonds_angstrom": {"As100–As103": 3.92, "Al184–O214": 2.68}, "largest_move_of_a_host_atom_angstrom": {"within 5 Å": 1.59, "beyond": 0.28}, "localised_orbitals": [{"eV": -0.74, "spin": "both", "filling": 1.0, "share_on_the_near_atoms": 0.42, "largest_shares": {"As103": 0.25, "As6": 0.04}}], "included_correction_for_periodic_images_eV": 0.03}, {"charge": "0", "net_spin_moment_mu_B": 1, "atoms": [{"atom": "Cl248", "bonds_angstrom": {"Al135": 2.185}, "iao_charge": -0.3}, {"atom": "As100", "bonds_angstrom": {"Ga92": 2.473, "As97": 2.485, "In93": 2.647}, "bond_angles_degrees": [97.5, 98.4, 99.2], "iao_charge": -0.12, "iao_charge_in_the_clean_stack": -0.14}, {"atom": "As103", "bonds_angstrom": {"Al171": 2.469, "Ga96": 2.473, "In95": 2.654}, "bond_angles_degrees": [115.3, 119.2, 122.3], "iao_charge": -0.13, "iao_charge_in_the_clean_stack": -0.18}, {"atom": "Al135", "bonds_angstrom": {"O153": 1.809, "O128": 1.842, "Cl248": 2.185, "As98": 2.33}, "bond_angles_degrees": [90.6, 90.8, 102.3, 110.5, 112.4, 138.5], "iao_charge": 0.88, "iao_charge_in_the_clean_stack": 0.97}, {"atom": "O214", "bonds_angstrom": {"Al113": 1.799, "Al179": 1.811, "Al184": 1.877}, "bond_angles_degrees": [98.0, 118.3, 132.0], "iao_charge": -0.9, "iao_charge_in_the_clean_stack": -0.86}], "distances_across_the_defect_angstrom": {"As100–As103": 4.38}, "new_bonds_angstrom": {"As97–As100": 2.48, "Al135–Cl248": 2.18}, "broken_bonds_angstrom": {"As100–As103": 4.38, "Al135–O214": 3.21}, "largest_move_of_a_host_atom_angstrom": {"within 5 Å": 1.3, "beyond": 0.18}, "hirshfeld_spins": {"As103": 0.68}, "hyperfine_couplings_MHz": [{"atom": "As103", "isotope": "As-75", "isotropic": 77.9, "principal_values": [-154.5, -149.1, 537.5]}, {"atom": "In95", "isotope": "In-115", "isotropic": -95.8, "principal_values": [-99.6, -94.2, -93.6]}, {"atom": "As87", "isotope": "As-75", "isotropic": 73.0, "principal_values": [61.0, 62.6, 95.4]}, {"atom": "O246", "isotope": "O-17", "isotropic": -24.2, "principal_values": [-32.7, -20.0, -19.8]}], "localised_orbitals": [{"eV": 0.58, "spin": "down", "filling": 0.0, "share_on_the_near_atoms": 0.74, "largest_shares": {"As103": 0.56}}], "included_correction_for_periodic_images_eV": -0.02}, {"charge": "−1", "net_spin_moment_mu_B": 0, "atoms": [{"atom": "Cl248", "bonds_angstrom": {"Al135": 2.183}, "iao_charge": -0.3}, {"atom": "As100", "bonds_angstrom": {"Ga92": 2.477, "As97": 2.485, "In93": 2.645}, "bond_angles_degrees": [98.0, 98.9, 99.0], "iao_charge": -0.13, "iao_charge_in_the_clean_stack": -0.14}, {"atom": "As103", "bonds_angstrom": {"Ga96": 2.418, "Al171": 2.438, "In95": 2.604, "Al114": 2.704}, "bond_angles_degrees": [61.7, 105.1, 111.7, 118.6, 120.9, 124.7], "iao_charge": -0.34, "iao_charge_in_the_clean_stack": -0.18}, {"atom": "Al135", "bonds_angstrom": {"O153": 1.811, "O128": 1.845, "Cl248": 2.183, "As98": 2.33}, "bond_angles_degrees": [89.4, 91.0, 104.1, 111.3, 112.1, 137.3], "iao_charge": 0.88, "iao_charge_in_the_clean_stack": 0.97}, {"atom": "O214", "bonds_angstrom": {"Al113": 1.802, "Al179": 1.821, "Al184": 1.876}, "bond_angles_degrees": [97.9, 117.5, 133.4], "iao_charge": -0.9, "iao_charge_in_the_clean_stack": -0.86}, {"atom": "O137", "bonds_angstrom": {"Al178": 1.778, "Al192": 1.845, "Al138": 1.991}, "bond_angles_degrees": [91.0, 119.5, 143.7], "iao_charge": -0.89, "iao_charge_in_the_clean_stack": -0.89}, {"atom": "Al157", "bonds_angstrom": {"O132": 1.755, "O168": 1.781, "O125": 1.799, "O154": 1.852}, "bond_angles_degrees": [96.2, 98.0, 100.1, 103.8, 109.6, 146.2], "iao_charge": 1.34, "iao_charge_in_the_clean_stack": 1.31}, {"atom": "Al155", "bonds_angstrom": {"O226": 1.728, "O243": 1.756, "O174": 1.777, "O139": 1.831}, "bond_angles_degrees": [89.2, 106.1, 108.5, 115.8, 117.7, 118.0], "iao_charge": 1.36, "iao_charge_in_the_clean_stack": 1.34}], "distances_across_the_defect_angstrom": {"As100–As103": 4.92}, "new_bonds_angstrom": {"As97–As100": 2.49, "As103–Al114": 2.7, "Al135–Cl248": 2.18, "O137–Al138": 1.99}, "broken_bonds_angstrom": {"As100–As103": 4.92, "Al135–O214": 3.24, "O137–Al157": 2.44, "Al155–O164": 2.75}, "largest_move_of_a_host_atom_angstrom": {"within 5 Å": 1.25, "beyond": 0.52}, "included_correction_for_periodic_images_eV": 0.0, "near_atoms_angstrom": {"Cl248": [-1.21, -1.42, 0.55], "As100": [-0.93, 2.11, -0.04], "Ga92": [-1.95, 0.64, -1.75], "As103": [2.83, -1.04, -0.25], "Al171": [2.21, -0.42, 2.03], "In95": [1.09, -2.65, -1.32], "O145": [2.17, 1.38, 2.17], "In93": [0.96, 3.21, -1.51], "O246": [2.15, -2.37, 2.08], "H105": [-3.68, -0.46, 0.93], "Al135": [-1.44, -3.52, 1.11], "As99": [-4.01, -0.29, -0.53], "Al180": [0.8, -2.48, 3.14], "O170": [-2.03, -0.83, 3.61], "O128": [-0.77, -3.18, 2.79], "Ga96": [4.22, 0.3, -1.71], "O201": [-0.05, 3.92, 2.36], "As97": [-2.57, 3.98, -0.12], "Al200": [-2.48, -2.53, 3.23], "O191": [4.06, -0.74, 2.6], "As98": [0.0, -4.9, -0.11], "Al114": [3.92, -2.44, 1.8], "O153": [-3.1, -3.62, 1.81], "O154": [1.65, -3.16, 4.58], "Al113": [-3.07, 4.42, 2.27], "O243": [4.4, 1.63, 4.0], "Al179": [-0.23, 5.56, 2.76], "O132": [4.18, -3.36, 3.48], "Al157": [3.38, -2.55, 4.82], "O214": [-2.03, 5.69, 3.02], "O168": [4.42, -1.15, 5.15], "Al178": [0.57, -1.16, 7.02], "O137": [2.29, -1.5, 6.73], "Al184": [-1.99, -5.26, 4.72], "Al155": [5.06, 2.83, 5.1], "O226": [3.79, 3.41, 6.11], "Al192": [3.99, -0.8, 6.87], "Al138": [1.99, -3.44, 7.07], "O125": [3.7, -3.46, 6.34], "O174": [-5.21, 2.49, 5.84], "O139": [5.79, 4.31, 4.3]}}], "higher_forms_with_the_passivant": {"charge +1": {"HSE06": [{"eV_higher": 0.07, "net_spin_moment_mu_B": 0, "new_bonds_angstrom": {"As100–Cl248": 2.25, "Al117–Cl248": 2.63}, "broken_bonds_angstrom": {"Al184–O214": 2.49}}], "r²SCAN": [{"eV_higher": 0.08, "net_spin_moment_mu_B": 0, "new_bonds_angstrom": {"As100–Cl248": 2.27, "Al117–Cl248": 2.64}, "broken_bonds_angstrom": {"Al184–O214": 2.5}}, {"eV_higher": 0.24, "net_spin_moment_mu_B": 0, "new_bonds_angstrom": {"As97–As100": 2.48, "As103–Al114": 2.75, "As103–Cl248": 2.38, "Al171–Cl248": 2.29}, "broken_bonds_angstrom": {"As100–As103": 5.4, "As103–Al171": 3.11, "Al184–O214": 2.6}}]}, "charge 0": {"r²SCAN": [{"eV_higher": 0.51, "net_spin_moment_mu_B": 1, "new_bonds_angstrom": {"As97–As100": 2.48, "Al171–Cl248": 2.26}, "broken_bonds_angstrom": {"As100–As103": 4.79, "Al171–O191": 3.09, "Al184–O214": 2.52}}, {"eV_higher": 0.91, "net_spin_moment_mu_B": 1, "new_bonds_angstrom": {"As97–As100": 2.44, "Al117–Cl248": 2.46, "Al119–Cl248": 2.42}, "broken_bonds_angstrom": {"As100–As103": 4.01, "Al184–O214": 2.65}}]}, "charge −1": {"r²SCAN": [{"eV_higher": 0.06, "net_spin_moment_mu_B": 0, "new_bonds_angstrom": {"Al135–Cl248": 2.18}, "broken_bonds_angstrom": {"Al135–O214": 3.09}}, {"eV_higher": 0.5, "net_spin_moment_mu_B": 0, "new_bonds_angstrom": {"As97–As100": 2.48, "As103–Al114": 2.59, "O137–Al138": 2.06, "Al171–Cl248": 2.26}, "broken_bonds_angstrom": {"As100–As103": 5.07, "O137–Al157": 2.37, "Al171–O191": 3.25}}, {"eV_higher": 0.95, "net_spin_moment_mu_B": 0, "new_bonds_angstrom": {"Al119–Cl248": 2.34}}]}}, "charges_tried_and_not_held_with_the_passivant": {"HSE06": {"+3": "the charge or a change of bonds went elsewhere in the stack"}, "r²SCAN": {"+2": "the charge or a change of bonds went elsewhere in the stack"}}, "run_times": ["r²SCAN relaxation in our DFT code, 10 runs (247 atoms): 98 to 838 s each on 16 vCPUs (AMD EPYC).", "search of the defect's forms with the learned potential PET-MAD, 4 runs (247 to 248 atoms): 222 to 326 s each on 16 vCPUs (AMD EPYC).", "r²SCAN single point with a search for lower states in our DFT code, 3 runs (247 atoms): 100 to 141 s each on 32 vCPUs (AMD EPYC).", "r²SCAN rough single points on the proposed forms in our DFT code, 5 runs (247 to 248 atoms): 123 to 272 s each on 16 vCPUs (AMD EPYC, AMD EPYC 9755, Intel Xeon 6975P-C).", "relaxations with a learned potential, and not DFT, 10 runs (247 to 248 atoms): 6 to 15 s each on one shared H100.", "HSE06 relaxation in our DFT code, 4 runs (247 atoms): 217 to 1,009 s each on 32 vCPUs (AMD EPYC).", "HSE06 single point with a search for lower states in our DFT code, 3 runs (247 atoms): 49 to 54 s each on one H200.", "HSE06 single point with a search for lower states in our DFT code, 5 runs (247 to 248 atoms): 52 to 69 s each on one H100.", "HISS single point with a search for lower states in our DFT code, 4 runs (247 atoms): 69 to 81 s each on one H200.", "TASK single point with a search for lower states in our DFT code, 4 runs (247 atoms): 102 to 189 s each on 32 vCPUs (AMD EPYC, Intel Xeon).", "r²SCAN relaxation in our DFT code, 23 runs (247 to 248 atoms): 14 to 45 s each on one H100.", "r²SCAN single point with a search for lower states in our DFT code, 4 runs (248 atoms): 15 to 18 s each on one H100.", "HSE06 relaxation in our DFT code, 8 runs (248 atoms): 22 to 88 s each on one H100.", "HISS single point with a search for lower states in our DFT code, 4 runs (248 atoms): 82 to 114 s each on one H100.", "TASK single point with a search for lower states in our DFT code, 4 runs (248 atoms): 16 to 20 s each on one H100."]}